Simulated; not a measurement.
{"formula": "Cs2LiInBr6", "space_group": "R-3m", "property": "spin–orbit splittings at the band edges", "method": {"name": "r²SCAN with spin–orbit coupling", "program": "dft", "known_error": "In our tests on 11 semiconductors with no atom heavier than tellurium, r²SCAN's split-off energies were typically 5% under the measured ones (in Carrier and Wei, arXiv:cond-mat/0403409), while its gaps are usually too narrow, and its spin splittings have had only one test against measurement (Sakano et al., arXiv:1205.3005)."}, "notes": ["The bands, and so the gap, were made self-consistent with spin–orbit coupling, with no atom moved.", "The crystal has an inversion, which with time reversal keeps every level twofold, so no band's spins are split.", "The remaining notes are on the crystal's structure and ground state.", "The gap of a halide in r²SCAN+rVV10 is typically 25 to 35% too narrow, by our tests."], "values": {"r²SCAN_gap_without_the_coupling_eV": 2.79, "r²SCAN_gap_with_the_coupling_eV": 2.73, "valence_top_at": "Γ", "conduction_bottom_at": "Γ", "valence_spin_splitting_meV": 0, "valence_spin_splitting_coefficient_α_eV_Å": 0, "conduction_spin_splitting_meV": 0, "conduction_spin_splitting_coefficient_α_eV_Å": 0}, "structure": {"cell": {"a": 7.628, "c": 38.1}, "sites": [["Cs", "6c", 0, 0, 0.1249], ["Cs", "6c", 0, 0, 0.2921], ["Li", "6c", 0, 0, 0.4149], ["In", "3a", 0, 0, 0], ["In", "3b", 0, 0, 0.5], ["Br", "18h", 0.1637, 0.8363, 0.4584], ["Br", "18h", 0.1649, 0.8351, 0.0407]], "relaxed_in": "r²SCAN+rVV10", "starting_structure": "a guess, made by putting other elements into another crystal's structure, and relaxing or resizing it with learned potentials"}, "ground_state": {"method": "r²SCAN+rVV10", "program": "dft", "energy_above_hull_meV_per_atom": 6, "magnetic_order": "none"}, "notes_on_the_results": {"notes": ["Without the coupling, neither edge is a threefold level that lies clear of the other bands, so no split-off energy is given.", "The remaining notes are on the crystal's structure and ground state.", "The crystal lies 6 meV per atom above another structure of this formula, one from our own calculations in space group P-3m1."]}, "run_times": {"this_property": ["r²SCAN single point, 2 runs (20 atoms): 15 s (25 k-points) and 23 s (64 k-points) on 4 vCPUs (Intel Xeon).", "r²SCAN single point with band energies (20 atoms, 25 k-points, bands at 26 k-points): 10 s on 16 vCPUs (Intel Xeon).", "r²SCAN single point with band energies (20 atoms, 25 k-points, bands at 3 k-points): 15 s on 4 vCPUs (Intel Xeon).", "r²SCAN+SOC single point with band energies (20 atoms, 25 k-points, with a search for the band edges over many further k-points): 27 s on 16 vCPUs (Intel Xeon).", "Together these used 13 vCPU-minutes."]}}